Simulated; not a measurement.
{"formula": "MgRuGe4", "space_group": "I4/mcm", "property": "relaxed structure and formation energy", "method": {"name": "r²SCAN", "program": "dft", "known_error": "On alloys and other crystals with few anions or none in our tests, it missed measured formation enthalpies by 0.05 eV per atom and volumes by 1.5% on average. Its competing phases and elements may have used any of our builds. Put on one zero, their energies agreed within 0.13 meV per atom in nine of ten, but about one magnetic run in fifty ended in another state."}, "notes": ["A learned potential took the relaxation's first steps, and DFT finished it. No distortion of lower symmetry was looked for, except any that an order of spins or orbitals brings, so the crystal may be unstable against one.", "The hull is built from a list of measured and predicted phases of these elements, in the same method. Most of those were relaxed by a learned potential and then loosely by DFT, which in a few left the potential's cell as it was.", "In our tests the cohesive energies of 22 transition metals missed by 0.4 eV per atom on average, and a compound carries its elements' errors in proportion.", "The states at the Fermi level are averaged over about 0.1 eV.", "The formation energy is relative to hcp Mg, hcp Ru and diamond Ge.", "Our list of phases has no other structure of this formula, so none was compared."], "structure": {"cell": {"a": 6.203, "c": 10.557}, "sites": [["Mg", "4c", 0, 0, 0], ["Ru", "4a", 0, 0, 0.25], ["Ge", "16l", 0.1461, 0.6461, 0.1432]], "relaxed_in": "r²SCAN", "before_relaxation": {"source": "a calculated one, made by putting other elements into a structure from the Materials Project or the Crystallography Open Database and relaxing it with the learned potential PET-OMat", "space_group": "I4/mcm", "cell": {"a": 6.26, "c": 10.846}, "sites": [["Mg", "4c", 0, 0, 0], ["Ru", "4a", 0, 0, 0.25], ["Ge", "16l", 0.1486, 0.6486, 0.1475]]}}, "values": {"formation_energy_eV_per_atom": -0.151, "energy_above_hull_meV_per_atom": 72, "cohesive_energy_eV_per_atom": 4.07, "band_gap_eV": 0.0, "states_at_fermi_level_per_eV_per_atom": 0.13, "unenhanced_sommerfeld_coefficient_mJ_per_K2_per_mol_of_atoms": 0.31, "density_g_per_cm3": 6.8, "volume_Å3_per_atom": 16.93, "magnetic_order": "none", "dimensions_of_bonding": 3, "is_polar": false, "nearest_neighbours_Å": {"Ge–Ge": 2.56, "Ru–Ge": 2.63, "Mg–Ru": 2.64}, "neighbours": {"Mg": "2 Ru at 2.64 Å and 8 Ge at 2.82 Å", "Ru": "8 Ge at 2.63 Å and 2 Mg at 2.64 Å", "Ge": "5 Ge (1 at 2.56 and 4 at 2.89 to 3.02 Å), 2 Ru at 2.63 Å and 2 Mg at 2.82 Å"}, "lowest_mixture_of_other_formulas": [{"formula": "Ru2Ge3", "space_group": "Pbcn", "share_of_atoms": 0.417, "formation_energy_eV_per_atom": -0.326, "structure_is_from": "the Materials Project"}, {"formula": "Ge", "share_of_atoms": 0.333}, {"formula": "Mg2Ge", "space_group": "Fm-3m", "share_of_atoms": 0.25, "formation_energy_eV_per_atom": -0.351, "structure_is_from": "the Materials Project"}], "energy_above_that_mixture_meV_per_atom": 72}, "notes_on_the_results": {"notes": ["The relaxed crystal is itself among the listed phases, one built by analogy with a form of MgRuSn₄.", "No moments survive from a start with parallel spins.", "Its electrons could fill whole bands, but these overlap the next by at least 0.89 eV."]}, "run_times": {"relaxation_and_ground_state": ["The learned potential PET-MAD, first guess at the structure, which DFT may not use (12 atoms): 12 s on 4 vCPUs (AMD EPYC).", "r²SCAN single point, 4 runs (12 atoms): from 7 s (75 k-points, spin-polarised) to 16 s (200 k-points, spin-polarised, light settings) on 4 vCPUs (AMD EPYC), summing to 45 s.", "r²SCAN relaxation, 2 runs (12 atoms): 10 s (432 k-points, 4 steps) and 11 s (200 k-points, 6 steps) on 16 vCPUs (AMD EPYC).", "r²SCAN single point with band energies (12 atoms, 245 k-points, bands at 105 k-points): 11 s on 16 vCPUs (AMD EPYC).", "Together these used 12 vCPU-minutes."]}}